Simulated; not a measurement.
{"formula": "YNi2PaO6", "space_group": "P2_1/c", "property": "band gap", "method": {"name": "HSE06, without phonons or spin–orbit coupling, but for the values that name the coupling", "program": "dft", "known_error": "In our tests on 44 magnetic insulators of 3d metals, HSE06 missed the measured gap, mostly an edge of absorption, by 0.7 eV on average, and was usually too wide."}, "notes": ["Excitations within a partly filled d shell can absorb light far below this gap.", "That is with the moments along c, and is only an estimate, since a magnet's band edges may be other states in the two methods.", "Coordinates of k are in the reciprocal axes of the conventional cell.", "The remaining notes are on the crystal's structure and ground state.", "Few compounds of Pa have been made, so a missing competing phase is likelier than usual.", "r²SCAN+U can choose the wrong magnetic order, or give one to a crystal that really has none."], "values": {"band_gap_eV": 4.22, "gap_type": "direct", "valence_top_at": "zone-boundary point k = (0.5, 0, 0)", "conduction_bottom_at": "zone-boundary point k = (0.5, 0, 0)", "least_direct_gap_eV": 4.22, "band_gap_with_spin_orbit_eV": 4.14, "sizes_of_the_largest_moments_within_atomic_spheres_μB": {"Ni": 1.66}}, "structure": {"cell": {"a": 5.481, "b": 5.587, "c": 9.873, "beta": 123.13}, "sites": [["Y", "2a", 0, 0, 0], ["Ni", "4e", 0.2322, 0.0228, 0.7482], ["Pa", "2d", 0.5, 0, 0.5], ["O", "4e", 0.1051, 0.127, 0.2527], ["O", "4e", 0.2452, 0.6575, 0.0811], ["O", "4e", 0.4375, 0.1711, 0.0856]], "relaxed_in": "r²SCAN+U (U = 2.4 eV on Ni)", "starting_structure": "a calculated one from the Alexandria database"}, "ground_state": {"method": "r²SCAN+U", "program": "dft", "energy_above_hull_meV_per_atom": 267, "band_gap_eV": 3.09, "band_gap_with_spin_orbit_eV": 3.01, "magnetic_order": "antiferromagnetic"}, "notes_on_the_results": {"notes": ["The gap with spin–orbit coupling is HSE06's, less the 0.08 eV that the coupling takes from the gap in r²SCAN+U on this structure."]}, "run_times": {"this_property": ["HSE06 single point with band energies (20 atoms, 24 k-points, bands at 5 k-points, spin-polarised): 3.3 min on 16 vCPUs (AMD EPYC)."]}}